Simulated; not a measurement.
{"formula": "CaCeH5", "space_group": "I4_1md", "property": "magnetic ground state among collinear orders", "method": {"name": "r²SCAN", "program": "dft", "known_error": "On compounds of Ce, Yb and the actinides in our tests, it told rightly whether a magnet has a net moment or is an antiferromagnet in 29 of 41, and gave moments to 30 of 43 that have no magnetic order. Its competing phases and elements may have used any of our builds. Put on one zero, their energies agreed within 0.13 meV per atom in nine of ten, but about one magnetic run in fifty ended in another state."}, "notes": ["The moments are spins alone, and a site's is that within a sphere whose radius is about 0.4 of its atom's shortest bond.", "The polarisation is averaged over about 0.1 eV.", "r²SCAN leaves the 4f electron of trivalent Ce at the Fermi level, which can make an insulator a metal. A partly filled 4f shell has several states in r²SCAN, and a calculation can end in one that is up to 0.1 eV per atom above the lowest.", "r²SCAN can give a metal moments that are too large, or that the real one lacks, and can choose the wrong order.", "The moment on Ce is the spin alone, without the orbital moment, which opposes the spin and is usually larger."], "caution": "Some of these results are doubtful; see the notes after them.", "values": {"magnetic_order": "ferromagnetic", "kind_of_order_is_decided_in_this_method": false, "net_moment_μB_per_formula_unit": 0.98, "magnetisation_T": 0.14, "site_moments_μB": {"Ce": 0.87}, "list_of_orders": [{"order": "parallel spins", "energy_meV_per_magnetic_atom": 0}, {"order": "spins opposed in half of the Ce–Ce pairs at 3.83 Å and all of the other Ce–Ce pairs at 5.45 Å", "energy_meV_per_magnetic_atom": 7.4}, {"order": "spins opposed in 1/4 of the Ce–Ce pairs at 3.83 Å and 1/4 of the other Ce–Ce pairs at 5.45 Å", "energy_meV_per_magnetic_atom": 19.2}, {"order": "spins opposed in all of the Ce–Ce pairs at 3.83 Å and none of the other Ce–Ce pairs at 5.45 Å", "energy_meV_per_magnetic_atom": 89}]}, "structure": {"cell": {"a": 5.461, "c": 10.731}, "sites": [["Ca", "4a", 0, 0, 0], ["Ce", "4a", 0, 0, 0.473], ["H", "4a", 0, 0, 0.2469], ["H", "16c", 0.2199, 0.2521, 0.8627]], "relaxed_in": "r²SCAN", "starting_structure": "a calculated one, made by putting other elements into a structure from the Materials Project or the Crystallography Open Database and relaxing it with the learned potential PET-OMat"}, "ground_state": {"method": "r²SCAN", "program": "dft", "energy_above_hull_meV_per_atom": 17}, "notes_on_the_results": {"notes": ["By their coarse meshes of k-points, the list's energies can be several meV off.", "The magnetic order is undecided, since the lowest states are too close to rank with confidence. One of them has opposed spins and no net moment, and the values are for another.", "This is the lowest state found from eight collinear starts. The list's distances and energies, per Ce, are from rougher runs with fewer k-points, on the structure to which parallel spins first relaxed. With the two compared states relaxed and with the full k-points, the best other state (spins opposed in all of the Ce–Ce pairs at 3.83 Å and none of other Ce–Ce at 5.45 Å) lies 1.5 meV per Ce higher. The list leaves out further states, from +31 up.", "Parallel spins gain 5.1 meV per Ce by a distortion that changes the crystal's symmetry, to which an opposed order led, and the comparison allows for that. Much of that gain may come from another filling of the f orbitals, and not from the atoms' moves.", "A distortion to a lower symmetry shifts atoms by up to 0.06 Å, which is averaged out in the structure that is given. Before that averaging, Ce has 11 H at 2.34 to 2.82 Å.", "It isn't a half-metal: the minority spin has a gap of 1.45 eV, but the Fermi level lies 0.21 eV above it.", "The ground state's bands, in r²SCAN, touch or overlap only slightly, and that functional can close a real gap."]}}